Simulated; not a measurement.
{"step": "COOH* → CO2* + H*", "face": "MnP-type RhSi(011)", "about": "Part of a network of reactions for the thermal atomic layer deposition of RhSi on itself. The slab was cut from the crystal at rev-vdW-DF2's lattice (a = 5.570, b = 3.107, c = 6.393 Å), and is 7.0 Å thick, with its lowest 50% of atoms held and Si outermost. In rev-vdW-DF2 it had the lowest surface energy of 38 endings of 9 low-index faces that aren't polar, each in its smallest cell, at chemical potentials midway between those of the film's equilibria with its two neighbouring solids. In rev-vdW-DF2's tests of this slab with Cl, CO and an adatom, a finer k-mesh than the energies' moved an energy of adsorption by up to 0.02 eV (1.2%), and more held layers by 0.05 eV (3.8%), where the percentages are of those energies' mean size. The film is taken to be this form of the crystal, though it may grow in another, or be amorphous.", "method": "Plane-wave PAW DFT in our DFT code. rev-vdW-DF2 made the structures and vibrations, from starts that learned potentials proposed, and r²SCAN+rVV10, optB88-vdW and RPBE are single points on those structures. optB88-vdW is close kin to rev-vdW-DF2, so their agreement shows little, and RPBE has no dispersion, so it binds large fragments too weakly. A star marks what is adsorbed. Each fragment is alone in its cell on a clean face, where a film that grows is crowded and rough. Energies are electronic, with no zero-point energy unless they say so. The slab is Rh48Si48, with its lowest 48 atoms held, in a cell of 1.58 nm² by 22.5 Å, with a dipole correction. Its k-mesh is 2×2 shifted for structures and 2×2 shifted for energies, which are extrapolated from a Gaussian smearing of 0.2 eV. Each energy had a search for lower electronic states. rev-vdW-DF2's also tested for a magnet, and the other methods have spin only where it found one. Wavenumbers are with the slab held still, so by the reduced mass the stretch of a bond to one of its atoms is too low, by up to about half where that atom is much the lighter. Reactants and products are each at their lowest found, and apart, from runs that aren't among those timed here. Atoms count as bonded within 1.22 times the sum of their covalent radii plus 0.1 Å, and hollows of different stacking aren't told apart.", "search": "The learned potential PET-MAD began 18 scans and 40 guesses with the bonds half made, and refined the lowest, which it also tried at 24 other places. Another learned potential climbed from 32 copies of the lowest tops. DFT tried 4 of the lowest paths, and a lower one may exist. Moves between sites and conformers are taken to be faster than the step. One calculator jumped between all these structures, which is the likely cause of any warning on its trajectory's energy.", "known_errors": ["Against 15 barriers of small molecules on Ru, Rh, Ir and NiAl, derived from measurements (three are those of functionals that match molecular beams, one of them RPBE), the mean absolute error was 0.41 eV (46% of the mean size) in rev-vdW-DF2, 0.50 (55%) in r²SCAN+rVV10, 0.35 (39%) in optB88-vdW and 0.16 (18%) in RPBE. On average rev-vdW-DF2 put the 7 from the gas 0.56 eV (77%) too low, the 5 splittings on the surface 0.29 eV (31%) too low and the 3 recombinations 0.28 eV (22%) too high. In rev-vdW-DF2, 29 differences between them of over 0.2 eV (0.87 on average) were 58% off, and 86% had the right sign. So rev-vdW-DF2 missed our pass mark (0.2 eV and 25%, with differences under 50% off and 85% right in sign). RPBE met it. Trends between faces are barely tested. No measured case had a halogen, a precursor or a large ligand, or was on Mo or a silicide.", "A random 162 steps were searched again on PET-MAD alone, about three times as hard and from another seed. In rev-vdW-DF2 its top was over 0.1 eV lower (about 14% of a typical barrier) in 24, and that much higher in 11. Only 10 of the lower ones were converged saddles that lead to the products, and those were at most 0.5 eV lower.", "As a test of the program alone, VASP made r²SCAN+rVV10 single points on the same structures for 1099 steps of smaller fragments without spin. Its barriers differed from our DFT code's by a mean 0.004 eV (0.6% of their mean size), and by at most 0.03."], "outcome": "The top is a saddle that was converged on DFT's forces, with a negative curvature along its mode. DFT relaxations from its two sides gave the structures before and after it. Those could stop at 0.05 eV/Å, so either may be a shelf and no true minimum.", "top_above_the_reactants_eV": {"rev-vdW-DF2": 0.74, "r²SCAN+rVV10": 0.83, "optB88-vdW": 0.76, "RPBE": 0.81, "range": "0.09 eV, 11% of their mean size (0.09 eV without RPBE)"}, "reaction_energy_eV": {"rev-vdW-DF2": -0.18, "r²SCAN+rVV10": -0.19, "optB88-vdW": -0.29, "RPBE": -0.26, "range": "0.11 eV, 48% of their mean size (0.11 eV without RPBE)", "signs": "agree"}, "rates": {"about": "By transition-state theory, at kT/h over the highest in free energy of the top and the two sides, with no tunnelling, diffusion or count of equivalent paths. Where two fragments meet, a constant is per site, and is to be multiplied by both coverages. The adsorbate's atoms vibrate harmonically on a rigid slab, with imaginary modes and those under 50 cm⁻¹ raised to that, which understates the entropy of what is loosely bound.", "°C": [200, 300, 400], "forward": {"rev-vdW-DF2_zero_point_change_to_the_top_eV": -0.2, "rev-vdW-DF2_prefactor_over_the_top_at_300_°C_per_s": "5.0e+12", "log10_rate_constant_per_s": {"rev-vdW-DF2": [6.9, 7.9, 8.7], "r²SCAN+rVV10": [5.9, 7.2, 8.0], "optB88-vdW": [6.6, 7.7, 8.5], "RPBE": [6.1, 7.3, 8.1], "range": [1.0, 0.7, 0.7], "range_without_RPBE": [1.0, 0.7, 0.7]}}, "backward": {"rev-vdW-DF2_zero_point_change_to_the_top_eV": -0.07, "rev-vdW-DF2_prefactor_over_the_top_at_300_°C_per_s": "3.1e+12", "log10_rate_constant_per_s": {"rev-vdW-DF2": [3.3, 5.0, 6.1], "r²SCAN+rVV10": [2.4, 4.2, 5.4], "optB88-vdW": [2.0, 3.8, 5.1], "RPBE": [1.7, 3.6, 5.0], "range": [1.6, 1.4, 1.1], "range_without_RPBE": [1.3, 1.2, 1.0]}}}, "in_rev-vdW-DF2": {"apart": {"COOH*": "O to 1 Si; C to 1 Rh and 1 Si", "H*": "H to 1 Si", "CO2*": "O to 1 Si; C to 1 Rh and 1 Si"}, "along_the_path": {"before": {"eV_against_the_top_on_the_structures_mesh": -0.74, "parting_O3–H4_Å": 0.98, "bonded": "O to 1 Si; C to 1 Rh and 1 Si"}, "top": {"eV_against_the_top_on_the_structures_mesh": 0.0, "parting_O3–H4_Å": 1.46, "bonded": "O to 1 Si; C to 1 Rh and 1 Si; H to 1 Rh"}, "after": {"eV_against_the_top_on_the_structures_mesh": -0.37, "parting_O3–H4_Å": 2.59, "bonded": "O to 1 Si; C to 1 Rh and 1 Si; H to 1 Rh and 1 Si"}}, "at_the_top": {"bonds_to_the_slab_Å": {"O1–Si(s)": [1.77], "C2–Rh(s)": [2.05], "C2–Si(s)": [2.37], "H4–Rh(s)": [1.73]}, "own_bonds_Å": {"O1–C2": 1.33, "C2–O3": 1.25}, "bader_charge_e": -0.82, "bader_charges_e": {"O1": -1.28, "C2": 1.33, "O3": -1.06, "H4": 0.19}, "work_function_eV": {"clean": 4.84, "with_it": 5.12}, "d_band_centre_of_the_bonded_atoms_when_clean_eV": -2.06, "largest_move_of_a_slab_atom_Å": 0.2, "wavenumbers_cm-1": "944i 137 165 249 356 446 549 722 773 1053 1143 1519", "structure_Å": "O1 0.00 0.00 1.72; C2 -0.12 1.25 1.27; O3 -0.64 2.13 1.99; H4 -1.34 2.91 0.98; Si(s) 0.30 -0.81 0.18; Rh(s) 0.49 1.50 -0.67; Rh(s) -2.10 2.53 -0.52"}}, "run_times": ["a search for a fragment's poses with the learned potential PET-MAD (100 atoms): 700 s on 16 vCPUs (AMD EPYC).", "a search for a step's saddles with the learned potential PET-MAD (100 atoms): 856 s on 16 vCPUs (Intel Xeon).", "rev-vdW-DF2 search for a saddle and its ends in our DFT code, with the learned potential PET-MAD choosing the steps, 2 runs (100 atoms): 446 to 692 s each on 16 vCPUs (AMD EPYC).", "rev-vdW-DF2 relaxation of a slab in our DFT code (96 atoms): 34 s on 16 vCPUs (AMD EPYC).", "rev-vdW-DF2 single point on a slab in our DFT code, with a search for lower electronic states, 3 runs (96 to 100 atoms): 20 to 236 s each on 16 vCPUs (AMD EPYC).", "r²SCAN+rVV10 single point on a slab in our DFT code, with a search for lower electronic states, 2 runs (96 to 100 atoms): 98 to 108 s each on 16 vCPUs (AMD EPYC).", "optB88-vdW single point on a slab in our DFT code, with a search for lower electronic states, 2 runs (96 to 100 atoms): 34 to 53 s each on 16 vCPUs (AMD EPYC, Intel Xeon).", "RPBE single point on a slab in our DFT code, with a search for lower electronic states, 2 runs (96 to 100 atoms): 19 to 33 s each on 16 vCPUs (AMD EPYC).", "searches for saddles and their ends with a learned potential, and not DFT (100 atoms): 20 s on one shared H100.", "rev-vdW-DF2 force constants of an adsorbate by finite differences in our DFT code (100 atoms): 520 s on 16 vCPUs (AMD EPYC)."]}